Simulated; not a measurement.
{"formula": "Fe2RhPt6", "space_group": "C2/m", "property": "magnetic ground state among collinear orders", "method": {"name": "r²SCAN", "program": "dft", "known_error": "On metals of V to Ni other than oxides and halides in our tests, it told rightly whether a magnet has a net moment or is an antiferromagnet in 82 of 96, made strong magnets' net moments 14% too large on average, and gave moments to 13 of 22 that have no magnetic order. Its competing phases and elements may have used any of our builds. Put on one zero, their energies agreed within 0.13 meV per atom in nine of ten, but about one magnetic run in fifty ended in another state."}, "notes": ["The moments are spins alone, and a site's is that within a sphere whose radius is about 0.4 of its atom's shortest bond.", "A label such as Pt1 counts that element's sites, in the structure's order.", "The values with spin–orbit coupling rest on a further run, with no atom moved and the spins started along c. All the others leave it out.", "Moments that are too large can reverse the polarisation's sign, as they do in iron.", "r²SCAN puts the magnetic metals Cr, Fe and Co too low in energy beside many of their compounds, so one that has been made can seem unstable, most of all where that element is among its competing phases.", "In our tests r²SCAN made most magnetic metals' net moments too large, a few by over half. A weak moment can be several times too large, and even a large one may not be real.", "The magnetic orders were compared without spin–orbit coupling, which is strong on Rh, and can change which is lowest."], "caution": "Some of these results are doubtful; see the notes after them.", "values": {"magnetic_order": "ferromagnetic", "kind_of_order_is_decided_in_this_method": true, "net_moment_μB_per_formula_unit": 9.82, "magnetisation_T": 0.87, "site_moments_μB": {"Fe": 3.47, "Rh": 0.99, "Pt1": 0.36, "Pt2": 0.34, "Pt3": 0.42}, "spin_polarisation_at_fermi_level_percent": -31, "with_spin_orbit": {"sizes_of_spin_moments_μB": {"Fe": 3.45, "Rh": 0.91, "Pt": 0.34}, "net_spin_moment_μB_per_formula_unit": 9.51}, "without_it_on_the_same_k_points": {"sizes_of_spin_moments_μB": {"Fe": 3.46, "Rh": 0.99, "Pt": 0.38}, "net_spin_moment_μB_per_formula_unit": 9.86}, "list_of_orders": [{"order": "parallel spins", "energy_meV_per_magnetic_atom": 0}, {"order": "spins opposed in none of the Fe–Fe pairs at 3.85 Å, none at 3.89 Å and 1/3 at 4.76 Å", "energy_meV_per_magnetic_atom": 25}, {"order": "spins opposed in none of the Fe–Fe pairs at 3.85 Å, half at 3.89 Å and 1/4 at 4.76 Å", "energy_meV_per_magnetic_atom": 51}, {"order": "spins opposed in none of the Fe–Fe pairs at 3.85 Å, none at 3.89 Å and 2/3 at 4.76 Å", "energy_meV_per_magnetic_atom": 66}, {"order": "spins opposed in all of the Fe–Fe pairs at 3.85 Å, none at 3.89 Å and none at 4.76 Å", "energy_meV_per_magnetic_atom": 78}]}, "structure": {"cell": {"a": 8.682, "b": 3.892, "c": 8.234, "beta": 108.88}, "sites": [["Fe", "4i", 0.335, 0, 0.7784], ["Rh", "2a", 0, 0, 0], ["Pt", "4i", 0.0051, 0, 0.6744], ["Pt", "4i", 0.3302, 0, 0.4448], ["Pt", "4i", 0.3342, 0, 0.1046]], "relaxed_in": "r²SCAN", "starting_structure": "a calculated one from the Alexandria database"}, "ground_state": {"method": "r²SCAN", "program": "dft", "energy_above_hull_meV_per_atom": 45}, "notes_on_the_results": {"notes": ["By their coarse meshes of k-points, the list's energies can be several meV off.", "The polarisation is averaged over about 0.1 eV, and is negative since it favours the minority spin.", "This is the lowest state found from 15 collinear starts. The list's distances and energies, per Fe, are from rougher runs with fewer k-points, on the structure relaxed from parallel spins. With the two compared states relaxed and with the full k-points, the best other state lies 24 meV per Fe higher. The list leaves out further states, from +103 up."]}}